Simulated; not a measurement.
{"formula": "HoCuAl", "space_group": "P-62m", "property": "relaxed structure and formation energy", "method": {"name": "r²SCAN", "program": "our DFT code", "known_error": "On compounds of trivalent lanthanides with 4f in the core in our tests, it missed measured volumes by 1.5% and five formation enthalpies by 0.1 eV per atom on average. Its competing phases and elements may have used one too. Put on one zero, their energies agreed within 0.13 meV per atom in nine of ten, but about one magnetic run in fifty ended in another state."}, "notes": ["A learned potential took the relaxation's first steps, and DFT finished it. No distortion of lower symmetry was looked for, except any that an order of spins or orbitals brings, so the crystal may be unstable against one.", "The hull is built from a list of measured and predicted phases of these elements, in the same method. Most of those were relaxed by a learned potential and then loosely by DFT, which in a few left the potential's cell as it was.", "The states at the Fermi level are averaged over about 0.1 eV.", "A label such as Cu1 counts that element's sites, in the structure's order.", "The formation energy is relative to hcp Ho (taken without spin, though weak 5d moments would lower it by about 20 meV per atom), fcc Cu and fcc Al.", "Ho is calculated as trivalent, with its 4f electrons held in the core, so their moment and levels are left out. Its PAW file is pslibrary's, regenerated with an added f projector that was set by agreement with VASP.", "Holding 4f in the core leaves false steps in formation energy from one lanthanide to the next. The energy above the hull mostly cancels these steps. A frozen 4f shell overstates the lanthanides' contraction. In our r²SCAN tests against measured cells, insulators' volumes were typically 2% too large with Pr or Nd and 1 to 2% too small with Dy to Tm, against 0.5% too large with Y, La or Lu."], "values": {"formation_energy_eV_per_atom": -0.51, "energy_above_hull_meV_per_atom": 0, "band_gap_eV": 0.0, "states_at_fermi_level_per_eV_per_atom": 0.59, "unenhanced_sommerfeld_coefficient_mJ_per_K2_per_mol_of_atoms": 1.39, "density_g_per_cm3": 7.61, "volume_Å3_per_atom": 18.58, "magnetic_order_without_4f_moments": "none", "dimensions_of_bonding": 3, "is_polar": false, "nearest_neighbours_Å": {"Cu–Al": 2.57, "Ho–Cu": 2.89}, "neighbours": {"Ho": "5 Cu (4 at 2.89 and 1 at 2.90 Å), 6 Al (2 at 3.15 and 4 at 3.20 Å) and 4 Ho at 3.64 Å", "Cu1": "6 Al at 2.57 Å and 3 Ho at 2.90 Å", "Cu2": "3 Al at 2.74 Å and 6 Ho at 2.89 Å", "Al": "4 Cu (2 at 2.57 and 2 at 2.74 Å), 2 Al at 2.83 Å and 6 Ho (2 at 3.15 and 4 at 3.20 Å)"}, "shortest_distances_of_other_pairs_Å": {"Cu–Cu": 3.97}, "lowest_mixture_of_other_formulas": [{"formula": "Ho2Cu2Al", "space_group": "Immm", "share_of_atoms": 0.5, "formation_energy_eV_per_atom": -0.401, "structure_is_from": "Alexandria"}, {"formula": "Ho3CuAl5", "space_group": "P-62m", "share_of_atoms": 0.3, "formation_energy_eV_per_atom": -0.545, "structure_is_from": "Alexandria"}, {"formula": "HoCu3Al2", "space_group": "Cmmm", "share_of_atoms": 0.2, "formation_energy_eV_per_atom": -0.451, "structure_is_by_analogy": true}], "energy_above_that_mixture_meV_per_atom": -56}, "structure": {"cell": {"a": 6.976, "c": 3.968}, "sites": [["Ho", "3f", 0.4153, 0, 0], ["Cu", "1a", 0, 0, 0], ["Cu", "2d", "1/3", "2/3", 0.5], ["Al", "3g", 0.7655, 0, 0.5]], "relaxed_in": "r²SCAN", "before_relaxation": {"source": "a calculated one from the Materials Project", "space_group": "P-62m", "cell": {"a": 6.968, "c": 3.983}, "sites": [["Ho", "3f", 0.4151, 0, 0], ["Cu", "1a", 0, 0, 0], ["Cu", "2d", "1/3", "2/3", 0.5], ["Al", "3g", 0.7665, 0, 0.5]]}}, "measured": ["The measured magnetic order of its Ho atoms is ferromagnetic, by magnetometry, at low temperature (quoted by Zhang and Shen, arXiv:1510.03503, 2015). The calculation holds the 4f electrons of Ho in the core, and so leaves out their moments.", "The measured Curie temperature of its Ho atoms is 11.2 K, by magnetometry (quoted by Zhang and Shen, arXiv:1510.03503, 2015). The calculation holds the 4f electrons of Ho in the core, and so leaves out their moments.", "The measured direction of the moments is in the basal plane (quoted by Zhang and Shen, arXiv:1510.03503, 2015). The calculation holds the 4f electrons of Ho in the core, and so leaves out their moments.", "A real order can be non-collinear, or repeat over a longer distance than any of the few arrangements that are calculated."], "notes_on_the_results": {"notes": ["Learned potentials relaxed some other structures of this formula and put them higher, and DFT didn't calculate them, so one may still be lower. The nearest are in space groups Pnma and Imma, and are estimated to lie about 35 and 75 meV per atom higher.", "The relaxed crystal is itself among the listed phases, one from the Materials Project, and the Materials Project or the COD lists a sample in its space group.", "No lower state came from starting with parallel or opposed spins."]}, "run_times": {"relaxation_and_ground_state": ["The learned potential PET-OMat, first guess at the structure, which DFT may not use (9 atoms): 10 s on 4 vCPUs (Intel Xeon).", "Our DFT code, r²SCAN single point, 11 runs: from 11 s (9 atoms, 225 k-points, light settings) to 46 s (18 atoms, 5×5×5 k-mesh, spin-polarised, light settings) on 4 vCPUs, summing to 3.9 min.", "Our DFT code, r²SCAN single point, 3 runs (18 atoms, spin-polarised, light settings): from 29 s (162 k-points) to 36 s (180 k-points) on 16 vCPUs (AMD EPYC), summing to 99 s.", "Our DFT code, r²SCAN relaxation (9 atoms, 270 k-points, 11 steps): 75 s on 4 vCPUs (Intel Xeon).", "Our DFT code, r²SCAN relaxation (9 atoms, 588 k-points, 5 steps): 14 s on 16 vCPUs (AMD EPYC).", "Our DFT code, r²SCAN single point with band energies (9 atoms, 360 k-points, bands at 144 k-points): 14 s on 16 vCPUs (AMD EPYC).", "Together these used 55 vCPU-minutes."]}}